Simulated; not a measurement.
{"step": "AlH3(N(CH3)3)* → AlH3* + N(CH3)3*", "covered_by": "Cl*, 6 in the cell, or 6.0 a nm²", "face": "Rh(111)", "about": "Part of a network of reactions for the thermal atomic layer deposition of Rh on itself. The slab was cut from the crystal at rev-vdW-DF2's lattice (a = 3.811 Å), and is 6.6 Å thick, with its lowest 50% of atoms held. In rev-vdW-DF2's tests of this slab with Cl, CO and an adatom, a finer k-mesh than the energies' moved an energy of adsorption by up to 0.01 eV (0.6%), a wider cell (where the site was the same) by 0.04 eV (2.1%), and more held layers by 0.06 eV (3.0%), where the percentages are of those energies' mean size. The clean slab has no moment in rev-vdW-DF2, but r²SCAN+rVV10 has a magnetic state that is 3 meV an atom lower, which isn't used.", "method": "Plane-wave PAW DFT in our DFT code. rev-vdW-DF2 made the structures and vibrations, from starts that learned potentials proposed, and r²SCAN+rVV10, optB88-vdW and RPBE are single points on those structures. optB88-vdW is close kin to rev-vdW-DF2, so their agreement shows little. RPBE has no dispersion, so it binds large fragments too weakly, to the slab and to each other. A star marks what is adsorbed. Energies are electronic, with no zero-point energy unless they say so. PET-MAD ran with D3 dispersion. The slab is Rh64, with its lowest 32 atoms held, in a cell of 1.01 nm² by 25 Å, with a dipole correction. Its k-mesh is 2×2 shifted for structures and 3×3 shifted for energies, which are extrapolated from a Gaussian smearing of 0.2 eV. Each energy had a search for lower electronic states. rev-vdW-DF2's also tested for a magnet, and the other methods have spin only where it found one. In a bond or a structure the slab's atoms are marked (s) and the layer's (l), and z is from the slab's highest atom under the layer alone. Atoms count as bonded within 1.22 times the sum of their covalent radii plus 0.1 Å, and hollows of different stacking aren't told apart. Wavenumbers are with the slab held still, so by the reduced mass the stretch of a bond to one of its atoms is too low, by up to about half where that atom is much the lighter. The layer is held still too, so the stretch of a heavy atom's bond to one of its light atoms can be several times too low. The layer's copies are spectators, and whatever the equation names is added to them. Every structure has that same count, which stay whole on the slab but are arranged anew, and its energy is taken against the layer alone, as its own search arranged it, which needn't be the lowest way. What is added can squeeze the spectators into the rest of a small cell, which can cost more than on a wide face at this coverage. Only a metal atom that is added, bare or in a complex, may bond to spectators, and not if one of its ligands is their like. Any other bond to one counts as another species, and so as another step. Whether such a layer would form, or last at a process's temperature, isn't tested here. Each reactant and product is at its lowest found, in a cell of its own with the whole layer. But AlH3(N(CH3)3)* was sought by landing the free molecule, so a lower form may lie behind a barrier. A path may pass through such a form, and the values still count from the given one.", "the_layer_alone_in_rev-vdW-DF2": {"copies_by_their_bonds": {"Cl to 3 Rh": 4, "Cl to 2 Rh": 2}}, "search": "The learned potential PET-MAD began 36 scans and 80 guesses with the bonds half made, tried tops in 64 further arrangements of the spectators, and refined the lowest. A further search put DFT's top on the clean face among the spectators.", "known_errors": ["Against 15 barriers of small molecules on Ru, Rh, Ir and NiAl, derived from measurements (three are those of functionals that match molecular beams, one of them RPBE), the mean absolute error was 0.41 eV (46% of the mean size) in rev-vdW-DF2, 0.50 (55%) in r²SCAN+rVV10, 0.35 (39%) in optB88-vdW and 0.16 (18%) in RPBE. On average rev-vdW-DF2 put the 7 from the gas 0.56 eV (77%) too low, the 5 splittings on the surface 0.29 eV (31%) too low and the 3 recombinations 0.28 eV (22%) too high. In rev-vdW-DF2, 29 differences between them of over 0.2 eV (0.87 on average) were 58% off, and 86% had the right sign. So rev-vdW-DF2 missed our pass mark (0.2 eV and 25%, with differences under 50% off and 85% right in sign). RPBE met it. Trends between faces are barely tested. No measured case had a halogen, a precursor or a large ligand, or was on Mo or a silicide.", "In all 26 whole reactions that were checked against tabulated enthalpies (of metal halides, carbonyls and RuO₄), all four methods put the way from the gaseous precursor to the film too far uphill, by a mean 1.6 to 1.9 eV a molecule (47% to 57% of the mean size). Their spread doesn't show this error, and how it's shared among the steps is unknown.", "That check is of clean faces. Among spectators only two values were checked, water's binding among O on Ru and CO's barrier to burning among O on Rh (with 0.44 of a layer, against the measured 0.5), and the mean absolute error was 0.18 eV (20% of the mean size) in rev-vdW-DF2, 0.33 (37%) in r²SCAN+rVV10, 0.18 (21%) in optB88-vdW and 0.27 (30%) in RPBE. These are too few for a pass.", "A lower arrangement may exist. A fragment that is no step's reactant has seldom had such a start.", "Of 161 random states and tops on covered faces, a search twice as long from another seed found one lower by over 0.1 eV for 29 (18%), by 1.12 eV at most, and only a higher one for 25. It found one for 1 of the 2 that had none.", "In 14 random cases with no spin in the narrower cells, VASP's r²SCAN+rVV10 gave the saddles' heights over their two ends within 0.008 eV of this program's on average (1.0% of their mean size), and 0.04 eV at worst."], "outcome": "Its barrier is unknown, which doesn't show that the step is slow. At the top that was found, a spectator had reacted or been pushed off, or an atom of the slab had left its site. That may mean that the layer leaves it no room or reacts with it, or only that the search failed.", "doubts": ["Some of these results are doubtful; see the notes after them."], "notes_on_the_results": {"doubts": ["In rev-vdW-DF2 3 of 5 starts of AlH3(N(CH3)3)* didn't stay as they were. The lowest of those became AlH2(N(CH3)3)* + H*, 0.61 eV below the given state, which may be short-lived.", "On PET-MAD 12 of 56 starts of AlH3(N(CH3)3)* broke up, so it may split where it reaches the slab, as most of those starts put it in a ready hole in the layer. Its state is only the lowest that stayed whole.", "On PET-MAD 73 of 112 starts of AlH3(N(CH3)3)* on the clean face broke up, so it may split as it lands. Its state is only the lowest that stayed whole."]}, "run_times": ["a search for a fragment's layers with the learned potential PET-MAD (80 atoms): 1,320 s on 16 vCPUs (AMD EPYC).", "anneals by molecular dynamics, and relaxations with a learned potential, and not DFT (70 atoms): 82 s on one shared H100.", "relaxations with a learned potential, and not DFT (70 atoms): 1 s on one shared H100.", "rev-vdW-DF2 relaxation of a slab in our DFT code, 4 runs (70 atoms): 43 to 54 s each on 16 vCPUs (AMD EPYC).", "rev-vdW-DF2 single point on a slab in our DFT code, with a search for lower electronic states, 4 runs (70 to 87 atoms): 25 to 1,028 s each on 16 vCPUs (AMD EPYC, Intel Xeon).", "a search for a fragment's poses with the learned potential PET-MAD (81 atoms): 1,325 s on 16 vCPUs (AMD EPYC).", "a search for a step's saddles with the learned potential PET-MAD, 3 runs (81 to 87 atoms): 1,927 to 2,430 s each on 16 vCPUs (AMD EPYC, Intel Xeon).", "a search for a fragment's poses among spectators with the learned potential PET-MAD (87 atoms): 1,614 s on 16 vCPUs (Intel Xeon).", "rev-vdW-DF2 search for a saddle and its ends in our DFT code, with the learned potential PET-MAD choosing the steps (87 atoms): 2,135 s on 16 vCPUs (Intel Xeon).", "r²SCAN+rVV10 single point on a slab in our DFT code, with a search for lower electronic states, 2 runs (70 to 87 atoms): 275 to 538 s each on 16 vCPUs (Intel Xeon).", "optB88-vdW single point on a slab in our DFT code, with a search for lower electronic states, 2 runs (70 to 87 atoms): 36 to 203 s each on 16 vCPUs (AMD EPYC, Intel Xeon).", "RPBE single point on a slab in our DFT code, with a search for lower electronic states, 2 runs (70 to 87 atoms): 42 to 54 s each on 16 vCPUs (AMD EPYC).", "rev-vdW-DF2 relaxation of a held top in our DFT code, with the learned potential PET-MAD choosing the steps (87 atoms): 640 s on 16 vCPUs (Intel Xeon).", "rev-vdW-DF2 force constants of an adsorbate by finite differences in our DFT code, 3 runs (87 atoms): 758 to 1,647 s each on 16 vCPUs (Intel Xeon)."]}